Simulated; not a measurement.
{"property": "segregation of a dopant, solute or vacancy to a planar fault", "host": "Ru", "host_structure": "fcc", "fault": "coherent twin boundary on (1 1 1)", "guest": "Li on a site of Ru", "series": ["Guests on sites of Ru at the coherent twin boundary on (1 1 1) in fcc Ru"], "definition": "A segregation energy is that of the cell with the guest at a site, less that with it at the reference, 8.7 Å from the fault's middle. A negative one means that the fault binds the guest.", "method": "r²SCAN, with plane waves and PAW, in a fixed periodic cell of 192 sites, in which the faults lie 17 Å apart and the guest 9.3 Å from its images. The learned potential PET-MAD, which knows no charge, relaxed 15 starts, with the guest or its neighbours pushed off each site. r²SCAN relaxed every atom, from each ideal site, keeping each start's symmetry. The plane waves faded out smoothly about a cutoff of 450 eV, with Gaussian smearing of 0.2 eV, and energies are taken to zero width. It was relaxed on 4×4×1 k-points, and its energy is on 7×7×2. The DFT code's search for lower electronic states ran on each final structure, on the coarser mesh, and included magnetic ones. PBEsol and RPBE repeated the main sites as single points on r²SCAN's structures, at 360 and 360 eV. The structures were scaled by 0.996 for PBEsol and 1.012 for RPBE, which brings the pure host to that functional's own volume. There is no spin–orbit coupling, and no vibration or temperature. Neighbours are listed out to 3.27 Å, or to 1.22 times the nearest one's distance if that is more.", "known_errors": "No segregation energy has been checked directly. The changes that they imply in an intrinsic fault's energy missed their check against four measured alloys of Cu and Ag, with 5 to 10% of solute: all fell, as measured, but the median error was 75% (8 mJ/m²), and the three of Cu fell too far. Wider or longer cells, or denser k-meshes, moved the energies of ten substitutional solutes in nonmagnetic elemental metals by 0.005 eV (5%) on average, and at most by 0.02. Larger cells weren't tried in compounds. A search with three times the starts and no symmetry changed one of 13 cases drawn at random, none of them an interstitial, by over 0.01 eV. That was Ni in TiN, by 0.06, which can leave its site in several directions. A metal's expansion is an estimate, corrected by the finer mesh's stress and a guessed stiffness, and can differ by 0.05 Å from its relaxed structure's.", "doubts": ["Some of these results are doubtful; see the notes after them."], "segregation_energy_on_the_site_nearest_the_fault's_middle_eV": {"r2SCAN": -0.008, "PBEsol": -0.008, "RPBE": 0.012}, "agreement": "A method is within 0.01 of zero, so the sign is unsure. They span 0.02, or 214% of their mean size.", "lowest_site_near_the_fault": {"height_ang": -4.36, "segregation_energy_eV": {"r2SCAN": -0.13, "PBEsol": -0.127, "RPBE": -0.117}}, "sites": [{"height_ang": 0.0, "segregation_energy_eV": {"r2SCAN": -0.008, "PBEsol": -0.008, "RPBE": 0.012}, "r2SCAN": {"without_the_guest": {"stacking": "hexagonal", "neighbours_ang": "6 Ru at 2.638, 6 Ru at 2.677", "bader_charge_e": 0.01}, "neighbours_ang": "6 Ru at 2.667, 6 Ru at 2.698", "move_off_the_site_ang": 0.0, "bader_charge_e": 0.83, "segregation_on_the_coarser_mesh_eV": 0.018}}, {"height_ang": -2.14, "segregation_energy_eV": {"r2SCAN": 0.05, "PBEsol": 0.046, "RPBE": 0.054}, "r2SCAN": {"without_the_guest": {"stacking": "cubic", "neighbours_ang": "3 Ru at 2.638, 6 Ru at 2.677, 3 Ru at 2.709", "bader_charge_e": 0.0}, "neighbours_ang": "3 Ru at 2.681, 3 Ru at 2.688, 6 Ru at 2.712", "move_off_the_site_ang": 0.07, "bader_charge_e": 0.83, "segregation_on_the_coarser_mesh_eV": 0.053}}, {"height_ang": -4.36, "segregation_energy_eV": {"r2SCAN": -0.13, "PBEsol": -0.127, "RPBE": -0.117}, "r2SCAN": {"without_the_guest": {"stacking": "cubic", "neighbours_ang": "3 Ru at 2.661, 6 Ru at 2.677, 3 Ru at 2.709", "bader_charge_e": -0.01}, "neighbours_ang": "6 Ru at 2.710, 3 Ru at 2.717, 3 Ru at 2.724", "move_off_the_site_ang": 0.03, "bader_charge_e": 0.84, "segregation_on_the_coarser_mesh_eV": -0.116}}, {"height_ang": -6.53, "segregation_energy_eV": {"r2SCAN": 0.063}, "r2SCAN": {"without_the_guest": {"stacking": "cubic", "neighbours_ang": "3 Ru at 2.661, 6 Ru at 2.677, 3 Ru at 2.682", "bader_charge_e": 0.01}, "neighbours_ang": "3 Ru at 2.698, 9 Ru at 2.707", "move_off_the_site_ang": 0.01, "bader_charge_e": 0.84, "segregation_on_the_coarser_mesh_eV": 0.059}}, {"height_ang": -8.72, "role": "the reference", "stands_at_eV": 0.0, "r2SCAN": {"without_the_guest": {"stacking": "cubic", "neighbours_ang": "6 Ru at 2.677, 6 Ru at 2.682", "bader_charge_e": 0.0}, "neighbours_ang": "12 Ru at 2.712", "move_off_the_site_ang": 0.0, "bader_charge_e": 0.84}}], "change_in_the_fault's_energy_for_each_percent_of_those_sites_mJ_per_m2": {"about": "It's an estimate for dilute guests spread at random, with no segregation. One part sums the energies on the 5 atomic planes of Ru nearest the fault, and is uncertain by about 8.1, from the reference alone. The other is from the fault's own stress, as each per cent changes the lattice by −0.011%, taken as alike along all axes.", "r2SCAN": -3.9, "its_parts": {"from_the_sites": -4.3, "from_the_lattice": 0.4}}, "relaxation_volume_at_the_reference_from_the_cell's_pressure_r2SCAN_ang3": -0.4, "clean_fault_r2SCAN": {"energy_mJ_per_m2": -252, "expansion_along_the_normal_ang": -0.04, "volume_for_each_site_ang3": 13.53}, "perfect_crystal_r2SCAN": {"space_group": "Fm-3m (225)", "unstrained_cell_to_which_the_indices_refer": {"a_ang": 3.786, "b_ang": 3.786, "c_ang": 3.786, "alpha": 90.0, "beta": 90.0, "gamma": 90.0}, "bulk_modulus_at_fixed_shape_and_sites_GPa": 332}, "structures_r2SCAN": {"about": "The atoms are those nearest the guest, in Å from it, with z along the fault's normal.", "cell_ang": [[8.031, -4.636, 0.0], [0.0, 9.273, 0.0], [0.0, 0.0, 34.883]], "at_a_height_of_0.0_ang": ["Li 0.000 0.000 0.000", "Ru 1.331 2.311 0.000", "Ru 2.667 -0.003 0.000", "Ru -1.336 -2.308 0.000", "Ru 1.336 -2.308 0.000", "Ru -2.667 -0.003 0.000", "Ru -1.331 2.311 0.000", "Ru -1.366 0.789 -2.188", "Ru -1.366 0.789 2.188", "Ru 0.000 -1.578 -2.188", "Ru 0.000 -1.578 2.188", "Ru 1.366 0.789 -2.188", "Ru 1.366 0.789 2.188", "Ru -2.664 -1.538 -2.123", "Ru -2.664 -1.538 2.123", "Ru 2.664 -1.538 -2.123", "Ru 2.664 -1.538 2.123", "Ru 0.000 3.076 -2.123", "Ru 0.000 3.076 2.123", "Ru 4.008 0.778 -2.133", "Ru 4.008 0.778 2.133", "Ru -2.678 3.082 -2.133", "Ru -2.678 3.082 2.133", "Ru -1.330 -3.860 -2.133", "Ru -1.330 -3.860 2.133", "Ru 1.330 -3.860 -2.133", "Ru 1.330 -3.860 2.133", "Ru 2.678 3.082 -2.133", "Ru 2.678 3.082 2.133", "Ru -4.008 0.778 -2.133"], "at_the_reference": ["Li 0.000 0.000 0.000", "Ru 1.355 2.347 0.000", "Ru 2.710 0.000 0.000", "Ru -1.355 -2.347 0.000", "Ru 1.355 -2.347 0.000", "Ru -2.710 0.000 0.000", "Ru -1.355 2.347 0.000", "Ru 1.357 0.784 -2.214", "Ru -1.357 -0.784 2.214", "Ru 1.357 -0.784 2.214", "Ru 0.000 -1.567 -2.214", "Ru 0.000 1.567 2.214", "Ru -1.357 0.784 -2.214", "Ru 2.657 1.534 2.174", "Ru -2.657 -1.534 -2.174", "Ru 0.000 -3.068 2.174", "Ru 2.657 -1.534 -2.174", "Ru -2.657 1.534 2.174", "Ru 0.000 3.068 -2.174", "Ru 1.333 0.769 4.357", "Ru -1.333 -0.769 -4.357", "Ru 0.000 -1.539 4.357", "Ru 1.333 -0.769 -4.357", "Ru -1.333 0.769 4.357", "Ru 0.000 1.539 -4.357", "Ru -4.009 -0.776 2.195", "Ru 2.676 3.084 -2.195", "Ru -2.676 -3.084 2.195", "Ru 4.009 0.776 -2.195", "Ru 4.015 2.318 0.000"]}, "notes_on_the_results": {"doubts": ["The two farthest sites differ by 0.063 eV, or 48% of the largest energy near the fault, so the reference is that uncertain."]}, "run_times": ["r²SCAN relaxation of the perfect crystal, in the DFT code (1 atoms): 14 s on 8 vCPUs (AMD EPYC).", "r²SCAN relaxation of a fault, with single points of it and of the perfect crystal, in the DFT code (16 atoms): 452 s on 16 vCPUs (AMD EPYC).", "a search of a guest's sites and forms on the learned potential PET-MAD (192 atoms): 80 s on 16 vCPUs (AMD EPYC).", "r²SCAN runs of the wide cell without a guest, in the DFT code, 2 runs (192 atoms): 100 to 582 s each on 16 vCPUs (AMD EPYC, Intel Xeon).", "r²SCAN relaxation and single point of a guest at one site, in the DFT code, 5 runs (192 atoms): 2,135 to 4,883 s each on 32 vCPUs (AMD EPYC 9755, Intel Xeon).", "PBEsol search for the perfect crystal's volume, in the DFT code (1 atoms): 8 s on 8 vCPUs (AMD EPYC).", "PBEsol single points on r²SCAN's structures, in the DFT code, 4 runs (192 atoms): 1,262 to 1,652 s each on 16 vCPUs (AMD EPYC, Intel Xeon, Intel Xeon Platinum 8488C).", "RPBE search for the perfect crystal's volume, in the DFT code (1 atoms): 7 s on 8 vCPUs (AMD EPYC).", "RPBE single points on r²SCAN's structures, in the DFT code, 4 runs (192 atoms): 1,021 to 1,879 s each on 16 vCPUs (AMD EPYC, Intel Xeon)."]}